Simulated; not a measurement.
{"formula": "CsCuPaS4", "space_group": "P2_1/m", "property": "electric field gradients and quadrupole couplings", "method": {"name": "r²SCAN+rVV10", "program": "dft", "known_error": "In our tests on 74 crystals, 83 quadrupole couplings of various elements lay typically 10% from the measured ones, and within 25% four times in five, though small ones can be far off."}, "notes": ["The gradients are for atoms at rest. Vzz is the tensor's principal value of largest size. A coupling is the size of eQVzz/h, for the isotope's tabulated quadrupole moment Q (Stone, IAEA, INDC(NDS)-0833, 2021). A site's number counts its element's sites in the structure's order.", "Spin–orbit coupling is left out, which can move the gradients at and beside Pa. In our tests it moved some heavy elements' by next to nothing, and Bi's in Bi₂Se₃ by over half.", "The remaining notes are on the crystal's structure and ground state.", "Few compounds of Pa have been made, so a missing competing phase is likelier than usual."], "caution": "Some of these results are doubtful; see the notes after them.", "values": {"sites": {"Cs": {"Vzz_1e21_V_per_m2": 6.15, "asymmetry": 0.61, "isotope": "133Cs", "quadrupole_coupling_size_MHz": 0.51, "highest_NQR_line_MHz": 0.105}, "Cu": {"Vzz_1e21_V_per_m2": -4.54, "asymmetry": 0.88, "Vzz_axis": "at 75° to its shortest bond (to S)", "isotope": "63Cu", "quadrupole_coupling_size_MHz": 24.1, "highest_NQR_line_MHz": 13.5}, "Pa": {"Vzz_1e21_V_per_m2": null}, "S1": {"Vzz_1e21_V_per_m2": 5.35, "asymmetry": 0.24, "isotope": "33S", "quadrupole_coupling_size_MHz": 8.97, "highest_NQR_line_MHz": 4.53}, "S2": {"Vzz_1e21_V_per_m2": -4.09, "asymmetry": 0.24, "isotope": "33S", "quadrupole_coupling_size_MHz": 6.86, "highest_NQR_line_MHz": 3.46}, "S3": {"Vzz_1e21_V_per_m2": 13.0, "asymmetry": 0.26, "isotope": "33S", "quadrupole_coupling_size_MHz": 21.8, "highest_NQR_line_MHz": 11.0}}}, "structure": {"cell": {"a": 6.576, "b": 5.71, "c": 9.439, "beta": 107.25}, "sites": [["Cs", "2e", 0.2269, 0.25, 0.0444], ["Cu", "2e", 0.7607, 0.25, 0.6618], ["Pa", "2e", 0.2653, 0.25, 0.5564], ["S", "2e", 0.5489, 0.25, 0.81], ["S", "2e", 0.5689, 0.25, 0.4198], ["S", "4f", 0.0174, 0.5182, 0.6886]], "relaxed_in": "r²SCAN+rVV10", "starting_structure": "a calculated one from the Alexandria database"}, "ground_state": {"method": "r²SCAN+rVV10", "program": "dft", "energy_above_hull_meV_per_atom": 24, "magnetic_order": "none"}, "notes_on_the_results": {"notes": ["In 10²¹ V/m², Vzz comes out as +35.5 (asymmetry 0.48) at Pa. That isn't given as a value, since the f shell may be partly filled, and this calculation can't be relied on for which of its orbitals are filled.", "By Löwdin's projections, Cu's d orbitals hold 9.64 electrons, and dxy + dx²−y² − (dxz + dyz)/2 − dz² is −0.06, with z along the axis of Vzz. These counts move charge from anions to cations, so they compare only between sites with like neighbours, and to about 0.03 electron. A positive imbalance makes Vzz more positive, but uneven p orbitals, which aren't counted, often outweigh it.", "At Cs, S1, S2 and S3, a coarser mesh of k-points may change the gradient by up to a quarter, or by 0.04 × 10²¹ V/m² where it is small.", "Where the asymmetry is near 1, Vzz's sign and axis say little."]}, "run_times": {"this_property": ["r²SCAN+rVV10 single point with electric field gradients, 2 runs (14 atoms): 29 s (270 k-points) and 73 s (560 k-points) on 16 vCPUs (Intel Xeon).", "r²SCAN+rVV10 single point (14 atoms, 270 k-points): 53 s on 16 vCPUs (Intel Xeon).", "Together these used 41 vCPU-minutes."]}}